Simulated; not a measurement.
{"formula": "HgO", "space_group": "P3_221", "property": "dielectric response", "method": {"name": "r²SCAN perturbation theory for the field, and r²SCAN+rVV10 finite displacements for the vibrations, at 0 K", "program": "dft", "known_error": "In our tests against measurements, in r²SCAN, electronic permittivities of main-group and closed-shell compounds were typically 4% too high (65 crystals), and static ones under 20 were 4% off (85, mostly measured at room temperature)."}, "notes": ["The indices and the reflectance, at normal incidence, hold well below the gap and above the vibrations, and the polarisability is by Clausius and Mossotti's relation. A single permittivity is a mean over directions, and the single index and the reflectance follow from the mean electronic permittivity. The principal indices are listed lowest first, and the birefringence is their spread.", "Tensors have x along a and y in the plane of a and b, and a Born tensor is that of the atom at its site's listed position, with a row for each direction of the field.", "The listed frequencies are harmonic, at Γ and transverse, with each degenerate set given once. Stability away from Γ wasn't calculated.", "The static permittivity is for a cell that keeps its shape, so it leaves out any part from a piezoelectric strain.", "The values leave out spin–orbit coupling.", "The remaining notes are on the crystal's structure and ground state.", "The gap in r²SCAN+rVV10 is typically 20 to 30% too narrow, by our tests."], "values": {"static_permittivity": 11.0, "electronic_permittivity": 5.72, "ionic_permittivity": 5.3, "refractive_index": 2.39, "principal_refractive_indices": [2.302, 2.302, 2.559], "birefringence": 0.256, "reflectance_below_the_gap": 0.168, "electronic_polarisability_Å3_per_formula_unit": 4.68, "static_permittivity_tensor": [[10.2, 0, 0], [0, 10.2, 0], [0, 0, 12.6]], "electronic_permittivity_tensor": [[5.3, 0, 0], [0, 5.3, 0], [0, 0, 6.55]], "born_charges_e": [{"site": "Hg", "mean": 1.99, "tensor": [[1.31, 0, 0], [0, 2.17, -0.19], [0, -0.83, 2.51]]}, {"site": "O", "mean": -1.99, "tensor": [[-1.72, 0, 0], [0, -1.76, -0.14], [0, -0.33, -2.51]]}], "infrared_active_frequencies_cm-1": [41, 54, 110, 146, 170, 444, 565, 586], "permittivity_that_each_adds": [0.22, 0.03, 0.01, 1.19, 2.66, 0.45, 0.62, 0.13], "other_optical_frequencies_cm-1": [63, 385], "highest_polar_longitudinal_frequency_cm-1": 641}, "measured": ["Measured on HgO (Pnma): refractive index 2.5 (293 K).", "Measured on HgO (montroydite, orthorhombic, Pnma): refractive index 2.5 (at 589 nm, single value).", "Measured on HgO (montroydite, Pnma): size of the birefringence 0.28 (at 671 nm, greatest minus least index, Li light).", "Measured on HgO (Pnma): static permittivity 9.4 (298 K, yellow form, at 100 kHz).", "Measured on HgO (yellow, Pnma): static permittivity 9.4 (298 K, at 100 kHz).", "Measured on HgO (Pnma): static permittivity 12.6 (298 K, red form, at 100 kHz)."], "structure": {"cell": {"a": 3.567, "c": 8.732}, "sites": [["Hg", "3a", 0.2426, 0, "2/3"], ["O", "3b", 0.537, 0, "1/6"]], "relaxed_in": "r²SCAN+rVV10", "starting_structure": "a calculated one from the Materials Project"}, "ground_state": {"method": "r²SCAN+rVV10", "program": "dft", "energy_above_hull_meV_per_atom": 0, "magnetic_order": "none"}, "notes_on_the_results": {"notes": ["Of the 5.30 that the ions add to the mean permittivity, 2.66 comes from the vibration at 170 cm⁻¹ (kinetic energy 82% O and 18% Hg), 1.19 from that at 146 cm⁻¹ (93% O) and 0.62 from that at 565 cm⁻¹ (89% O and 11% Hg). The lowest vibration that adds 0.1 or more is at 41 cm⁻¹ (90% Hg and 10% O), and adds 0.22. The polar vibrations' mean frequency, weighted by what each adds and taken over inverse squares, is 134 cm⁻¹.", "The lowest optical vibration's kinetic energy is 90% Hg and 10% O, and the highest one's 94% O."]}, "run_times": {"this_property": ["r²SCAN+rVV10 finite-difference Γ-point phonons with their ground state (6 atoms, 144 k-points): 1.8 min on 16 vCPUs (Intel Xeon).", "r²SCAN DFPT permittivity and Born charges with their ground state (6 atoms, 144 k-points, 192-point k-mesh for the field's response in a reduced basis): 71 s on 4 vCPUs (AMD EPYC).", "Together these used 34 vCPU-minutes."]}}